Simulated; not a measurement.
{"formula": "CaZrO3", "space_group": "Pnma", "property": "the elastic constants, and the bulk, shear and Young's moduli", "method": {"name": "small strains, starting from the crystal as relaxed in rVV10", "program": "VASP 6.6.1", "run_in": "rVV10", "as_run": ["VASP strained the relaxed crystal, in rVV10."], "in_general": "The cell is strained slightly along each independent direction, its atoms are relaxed, and the elastic constants are read from the stresses, in the ground state's own method and magnetic order. The moduli are Hill's means for a dense polycrystal at 0 K. They say how a perfect crystal gives at first, and nothing of when it yields or breaks. Our DFT code, VASP or ABINIT gives the forces and stresses, and our own scripts fit the constants to them. Outside our DFT code they also relax the atoms, and they correct VASP's stress for its cutoff."}, "notes": ["VASP strained the relaxed crystal, in rVV10."], "structure": {"cell": {"a": 5.817, "b": 8.08, "c": 5.621}, "sites": [["Ca", "4c", 0.051, 0.25, 0.4869], ["Zr", "4a", 0, 0, 0], ["O", "4c", 0.457, 0.25, 0.61], ["O", "8d", 0.199, 0.5582, 0.6961]], "relaxed_in": "rVV10", "starting_structure": "a measured one from the Crystallography Open Database"}, "values": {"bulk_modulus_in_GPa": 153, "shear_modulus_in_GPa": 87, "Young's_modulus_in_GPa": 219}, "notes_on_the_results": {"notes": ["Elastic constants in GPa (atoms relaxed under strains of about 1%, x along a and y in the plane of a and b): C₁₁ = 291, C₁₂ = 86.8, C₁₃ = 111, C₂₂ = 273, C₂₃ = 85.4, C₃₃ = 252, C₄₄ = 79.0, C₅₅ = 90.1, C₆₆ = 88.9.", "A polycrystal, by Hill's mean: bulk modulus 153 GPa, shear modulus 86.9 GPa, Young's modulus 219 GPa, Poisson's ratio 0.26."]}, "run_times": {"this_calculation": ["The learned potential PET-OMat, finite-difference Hessian to precondition DFT's relaxation, 7 runs (20 atoms): 8 to 9 s each on 4 vCPUs (Intel Xeon), summing to 58 s.", "VASP, rVV10 relaxation in a fixed cell for the elastic constants, 7 runs (20 atoms, 72 k-points): from 2.5 min (2 steps) to 7.5 min (3 steps) on 32 vCPUs, summing to 29 min.", "Together these used 16 vCPU-hours."]}}